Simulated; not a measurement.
{"formula": "Sr2WMoO6", "space_group": "P2_1/c", "property": "infrared spectrum", "method": {"name": "r²SCAN+U (U = 3 eV on W and 2.7 eV on Mo), from the harmonic vibrations at Γ and the Born charges, with those charges from Berry phases, and with the electronic permittivity in HSE06", "program": "dft", "known_error": "In our tests of r²SCAN on 200 measured infrared and Raman lines of 41 crystals, half of the frequencies were within 1.6% and nine in ten within 7%, soft ones worst, but no intensity was compared with a measurement; none of those tests was on a magnet."}, "notes": ["In our tests HSE06's electronic permittivity was 5% below the measured one in MnO, and 7 to 25% below PBEsol+U's in four oxides.", "By symmetry, the optical modes are 12Ag + 12Bg, seen in Raman spectra alone; and 17Au + 16Bu, seen in infrared spectra alone.", "Only a few kinds of bond are examined in naming a mode's motion, so it may also stretch others.", "The lines are at their harmonic, transverse frequencies. Stability away from Γ wasn't calculated. Intensities are areas, averaged over directions and for a mole of the formula as it's written. A relative one has the largest as 100, and is null where symmetry forbids the line. Brackets give the direction of the field that is absorbed. Only the main shares of the kinetic energy are given.", "The values leave out spin–orbit coupling.", "The remaining notes are on the crystal's structure and ground state.", "The gap in r²SCAN+U may be too narrow, but a U on Mo or W can also open a gap in a crystal that is really a metal.", "The magnetic orders were compared without spin–orbit coupling, which is strong on W, and can change which is lowest.", "r²SCAN+U can choose the wrong magnetic order, or give one to a crystal that really has none."], "caution": "The crystal's structure or ground state is in some doubt; see the notes after the results.", "values": {"infrared_active_lines": 33, "strongest_line_cm-1": 604, "its_intensity_km_per_mol": 2532, "total_intensity_km_per_mol": 11907, "highest_polar_longitudinal_frequency_cm-1": 739, "lines": [{"frequency_cm-1": 84, "symmetry": "Ag", "relative_intensity": null, "raman_active": true, "kinetic_energy": "Sr 70%, O 30%"}, {"frequency_cm-1": 84, "symmetry": "Au (∥ b)", "relative_intensity": 0, "raman_active": false, "kinetic_energy": "Sr 67%, W 21%"}, {"frequency_cm-1": 100, "symmetry": "Bu (⊥ b)", "relative_intensity": 0, "raman_active": false, "kinetic_energy": "Sr 52%, W 41%"}, {"frequency_cm-1": 103, "symmetry": "Bg", "relative_intensity": null, "raman_active": true, "kinetic_energy": "Sr 68%, O 32%"}, {"frequency_cm-1": 108, "symmetry": "Au (∥ b)", "relative_intensity": 0, "raman_active": false, "kinetic_energy": "Sr 72%, W 25%"}, {"frequency_cm-1": 113, "symmetry": "Ag", "relative_intensity": null, "raman_active": true, "kinetic_energy": "Sr 55%, O 45%"}, {"frequency_cm-1": 118, "symmetry": "Bg", "relative_intensity": null, "raman_active": true, "kinetic_energy": "O 64%, Sr 36%"}, {"frequency_cm-1": 123, "symmetry": "Bu (⊥ b)", "relative_intensity": 2, "raman_active": false, "kinetic_energy": "Sr 38%, Mo 26%, W 21%"}, {"frequency_cm-1": 124, "symmetry": "Bg", "relative_intensity": null, "raman_active": true, "kinetic_energy": "O 82%, Sr 18%"}, {"frequency_cm-1": 129, "symmetry": "Au (∥ b)", "relative_intensity": 2, "raman_active": false, "kinetic_energy": "Sr 44%, W 23%, Mo 22%"}, {"frequency_cm-1": 131, "symmetry": "Bu (⊥ b)", "relative_intensity": 7, "raman_active": false, "kinetic_energy": "Sr 64%, W 20%"}, {"frequency_cm-1": 135, "symmetry": "Ag", "relative_intensity": null, "raman_active": true, "kinetic_energy": "Sr 97%"}, {"frequency_cm-1": 139, "symmetry": "Au (∥ b)", "relative_intensity": 0, "raman_active": false, "kinetic_energy": "W 72%, Mo 17%"}, {"frequency_cm-1": 142, "symmetry": "Bg", "relative_intensity": null, "raman_active": true, "kinetic_energy": "Sr 86%"}, {"frequency_cm-1": 142, "symmetry": "Au (∥ b)", "relative_intensity": 6, "raman_active": false, "kinetic_energy": "Sr 62%, Mo 16%"}, {"frequency_cm-1": 151, "symmetry": "Bu (⊥ b)", "relative_intensity": 6, "raman_active": false, "kinetic_energy": "Sr 66%, W 17%"}, {"frequency_cm-1": 163, "symmetry": "Bg", "relative_intensity": null, "raman_active": true, "kinetic_energy": "Sr 77%, O 23%"}, {"frequency_cm-1": 164, "symmetry": "Ag", "relative_intensity": null, "raman_active": true, "kinetic_energy": "Sr 68%, O 32%"}, {"frequency_cm-1": 211, "symmetry": "Ag", "relative_intensity": null, "raman_active": true, "kinetic_energy": "O 95%"}, {"frequency_cm-1": 224, "symmetry": "Au (∥ b)", "relative_intensity": 0, "raman_active": false, "kinetic_energy": "Mo 65%, O 24%"}, {"frequency_cm-1": 225, "symmetry": "Bu (⊥ b)", "relative_intensity": 0, "raman_active": false, "kinetic_energy": "Mo 40%, O 38%"}, {"frequency_cm-1": 229, "symmetry": "Ag", "relative_intensity": null, "raman_active": true, "kinetic_energy": "O 95%"}, {"frequency_cm-1": 249, "symmetry": "Au (∥ b)", "relative_intensity": 1, "raman_active": false, "kinetic_energy": "Mo 44%, O 25%, W 17%"}, {"frequency_cm-1": 259, "symmetry": "Bu (⊥ b)", "relative_intensity": 3, "raman_active": false, "kinetic_energy": "Mo 59%, W 35%"}, {"frequency_cm-1": 259, "symmetry": "Au (∥ b)", "relative_intensity": 2, "raman_active": false, "kinetic_energy": "Mo 50%, W 39%"}, {"frequency_cm-1": 268, "symmetry": "Au (∥ b)", "relative_intensity": 2, "raman_active": false, "kinetic_energy": "O 91%"}, {"frequency_cm-1": 271, "symmetry": "Bu (⊥ b)", "relative_intensity": 9, "raman_active": false, "kinetic_energy": "Mo 44%, W 41%, O 15%"}, {"frequency_cm-1": 273, "symmetry": "Bg", "relative_intensity": null, "raman_active": true, "kinetic_energy": "O 88%"}, {"frequency_cm-1": 282, "symmetry": "Au (∥ b)", "relative_intensity": 1, "raman_active": false, "kinetic_energy": "O 88%"}, {"frequency_cm-1": 291, "symmetry": "Bu (⊥ b)", "relative_intensity": 4, "raman_active": false, "kinetic_energy": "O 91%"}, {"frequency_cm-1": 297, "symmetry": "Bu (⊥ b)", "relative_intensity": 27, "raman_active": false, "kinetic_energy": "O 74%, Mo 19%"}, {"frequency_cm-1": 298, "symmetry": "Ag", "relative_intensity": null, "raman_active": true, "kinetic_energy": "O 99%"}, {"frequency_cm-1": 313, "symmetry": "Bg", "relative_intensity": null, "raman_active": true, "kinetic_energy": "O 98%"}, {"frequency_cm-1": 321, "symmetry": "Au (∥ b)", "relative_intensity": 34, "raman_active": false, "kinetic_energy": "O 78%"}, {"frequency_cm-1": 326, "symmetry": "Bu (⊥ b)", "relative_intensity": 19, "raman_active": false, "kinetic_energy": "O 81%"}, {"frequency_cm-1": 333, "symmetry": "Bu (⊥ b)", "relative_intensity": 16, "raman_active": false, "kinetic_energy": "O 78%, Mo 19%"}, {"frequency_cm-1": 339, "symmetry": "Au (∥ b)", "relative_intensity": 8, "raman_active": false, "kinetic_energy": "O 85%"}, {"frequency_cm-1": 348, "symmetry": "Bu (⊥ b)", "relative_intensity": 47, "raman_active": false, "kinetic_energy": "O 82%"}, {"frequency_cm-1": 353, "symmetry": "Ag", "relative_intensity": null, "raman_active": true, "kinetic_energy": "O 100%"}, {"frequency_cm-1": 364, "symmetry": "Bg", "relative_intensity": null, "raman_active": true, "kinetic_energy": "O 100%"}, {"frequency_cm-1": 368, "symmetry": "Bu (⊥ b)", "relative_intensity": 0, "raman_active": false, "kinetic_energy": "O 78%"}, {"frequency_cm-1": 374, "symmetry": "Au (∥ b)", "relative_intensity": 2, "raman_active": false, "kinetic_energy": "O 77%"}, {"frequency_cm-1": 379, "symmetry": "Ag", "relative_intensity": null, "raman_active": true, "kinetic_energy": "O 100%"}, {"frequency_cm-1": 397, "symmetry": "Bg", "relative_intensity": null, "raman_active": true, "kinetic_energy": "O 100%"}, {"frequency_cm-1": 440, "symmetry": "Au (∥ b)", "relative_intensity": 1, "raman_active": false, "kinetic_energy": "O 78%"}, {"frequency_cm-1": 541, "symmetry": "Bu (⊥ b)", "relative_intensity": 0, "raman_active": false, "kinetic_energy": "O 95%", "motion": "stretches W–O"}, {"frequency_cm-1": 547, "symmetry": "Au (∥ b)", "relative_intensity": 53, "raman_active": false, "kinetic_energy": "O 96%", "motion": "stretches W–O"}, {"frequency_cm-1": 551, "symmetry": "Au (∥ b)", "relative_intensity": 36, "raman_active": false, "kinetic_energy": "O 95%", "motion": "stretches W–O"}, {"frequency_cm-1": 557, "symmetry": "Bu (⊥ b)", "relative_intensity": 79, "raman_active": false, "kinetic_energy": "O 96%", "motion": "stretches W–O"}, {"frequency_cm-1": 598, "symmetry": "Au (∥ b)", "relative_intensity": 0, "raman_active": false, "kinetic_energy": "O 95%", "motion": "stretches W–O"}, {"frequency_cm-1": 604, "symmetry": "Bu (⊥ b)", "relative_intensity": 100, "raman_active": false, "kinetic_energy": "O 96%", "motion": "stretches W–O"}, {"frequency_cm-1": 664, "symmetry": "Bg", "relative_intensity": null, "raman_active": true, "kinetic_energy": "O 100%", "motion": "stretches W–O"}, {"frequency_cm-1": 665, "symmetry": "Ag", "relative_intensity": null, "raman_active": true, "kinetic_energy": "O 100%", "motion": "stretches W–O"}, {"frequency_cm-1": 671, "symmetry": "Ag", "relative_intensity": null, "raman_active": true, "kinetic_energy": "O 100%", "motion": "stretches W–O"}, {"frequency_cm-1": 752, "symmetry": "Bg", "relative_intensity": null, "raman_active": true, "kinetic_energy": "O 100%", "motion": "stretches W–O"}, {"frequency_cm-1": 811, "symmetry": "Bg", "relative_intensity": null, "raman_active": true, "kinetic_energy": "O 100%", "motion": "stretches W–O"}, {"frequency_cm-1": 813, "symmetry": "Ag", "relative_intensity": null, "raman_active": true, "kinetic_energy": "O 100%", "motion": "stretches W–O"}]}, "structure": {"cell": {"a": 5.724, "b": 5.74, "c": 9.771, "beta": 126}, "sites": [["Sr", "4e", 0.2574, 0.0242, 0.7499], ["W", "2a", 0, 0, 0], ["Mo", "2d", 0.5, 0, 0.5], ["O", "4e", 0.1783, 0.0083, 0.2381], ["O", "4e", 0.2489, 0.7277, 0.0332], ["O", "4e", 0.3041, 0.216, 0.0318]], "relaxed_in": "r²SCAN+U (U = 3 eV on W and 2.7 eV on Mo)", "starting_structure": "a calculated one from the Alexandria database"}, "ground_state": {"method": "r²SCAN+U", "program": "dft", "energy_above_hull_meV_per_atom": 0, "magnetic_order": "antiferromagnetic"}, "notes_on_the_results": {"notes": ["The Born charges, as means over directions and each element's atoms, are 2.60 for Sr, 7.09 for W, 3.61 for Mo and −2.65 for O. A line's dipole needn't follow from the mean Born charges, since their principal values run from −4.99 to −1.49 for O.", "The remaining notes are on the crystal's structure and ground state.", "The lowest calculated mixture of competing phases rests on the fitted energy of Mo, with which that metal's compounds are usually off by 0.1 eV for each of its atoms, and seldom by over 0.3. Alloys and other metal-rich compounds of Mo are left out in r²SCAN+U, and one of them might lower the mixture."]}, "run_times": {"this_property": ["r²SCAN+U finite-difference Γ-point phonons with their ground state (20 atoms, 96 k-points, spin-polarised): 36 min on 16 vCPUs (Intel Xeon).", "r²SCAN+U single point with Berry-phase polarisation, 31 runs (20 atoms, 245 k-points, spin-polarised): 42 s to 3.0 min each on 16 vCPUs, summing to 63 min.", "HSE06 single point (20 atoms, 36 k-points, spin-polarised): 9.8 min on 16 vCPUs (Intel Xeon).", "HSE06 DFPT permittivity and Born charges with their ground state (20 atoms, 36 k-points, further k-points of its own for the field's response, spin-polarised): 24 min on 32 vCPUs (Intel Xeon).", "Together these used 42 vCPU-hours."]}}